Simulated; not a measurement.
{"formula": "LaB2O4Cl", "space_group": "P-1", "property": "Seebeck coefficient against doping and temperature", "of": {"carriers": "holes"}, "method": {"name": "Boltzmann equation at a constant relaxation time, on r²SCAN's bands with spin–orbit coupling", "program": "The DFT code and BoltzTraP2 26.3.1", "known_error": "In our only tests with gaps over 1 eV in r²SCAN, on three oxides and TiCoSb, whose gaps reach 2.2 eV, it fell short of all 14 measured coefficients, typically by a third. Our checks add no k-points between the lines that a note describes, so a value can occasionally be off by several times what they show, above all where many bands cross near an edge, as in a supercell."}, "notes": ["Each mass is that of one parabolic band with as many holes and the same conductivity or Seebeck coefficient.", "While one sign of carrier conducts, the coefficient depends on how the relaxation time changes with energy, and not on its length. The second set of values has scattering in proportion to the density of states, which in doped crystals missed measurements by more, nearly always falling short, and sometimes had the wrong sign.", "The highest power factor is sought among the dopings of 10¹⁷ to 10²¹ per cm³ that give the coefficient the carriers' own sign, and leave the Fermi level within 0.5 eV of the gap.", "Doping only moves the Fermi level in the static crystal's bands, which is crude at 10²¹ per cm³. Phonon drag and polarons are left out, and whether the crystal can be so doped or so heated isn't calculated.", "The remaining notes are on the crystal's structure and ground state.", "The gap in r²SCAN is typically 20 to 30% too narrow, by our tests."], "caution": "Some of these results are doubtful; see the notes after them.", "structure": {"cell": {"a": 4.238, "b": 6.629, "c": 8.203, "alpha": 82.04, "beta": 89.29, "gamma": 72.12}, "sites": [["La", "2i", 0.2137, 0.0321, 0.2219], ["B", "2i", 0.1662, 0.3502, 0.8539], ["B", "2i", 0.4368, 0.4378, 0.1919], ["O", "2i", 0.0992, 0.4649, 0.1756], ["O", "2i", 0.1617, 0.1547, 0.9201], ["O", "2i", 0.366, 0.7626, 0.7926], ["O", "2i", 0.4773, 0.3752, 0.8199], ["Cl", "2i", 0.1479, 0.2028, 0.543]], "relaxed_in": "r²SCAN", "starting_structure": "a measured one from the Crystallography Open Database"}, "values": {"net_doping_per_cm3": [1e+18, 1e+19, 1e+20, 1e+21], "seebeck_coefficient_microvolt_per_K": {"300 K": [685, 486, 288, 93], "600 K": [737, 538, 340, 140], "900 K": [762, 564, 365, 164]}, "seebeck_coefficient_with_scattering_by_density_of_states_microvolt_per_K": {"300 K": [686, 487, 289, 92], "600 K": [732, 534, 335, 132], "900 K": [753, 555, 356, 152]}, "seebeck_coefficient_by_axis_microvolt_per_K": {"best conducting": {"300 K": [682, 484, 285, 90], "600 K": [733, 535, 336, 136], "900 K": [758, 560, 361, 160]}, "second": {"300 K": [710, 512, 313, 117], "600 K": [763, 564, 365, 163], "900 K": [786, 587, 388, 185]}, "third": {"300 K": [633, 434, 236, 48], "600 K": [705, 507, 310, 137], "900 K": [861, 663, 470, 326]}}, "conductivity_over_relaxation_time_1e18_per_ohm_m_s": {"300 K": [0.011, 0.11, 1.1, 9.9], "600 K": [0.0097, 0.097, 0.96, 9.1], "900 K": [0.0086, 0.086, 0.85, 8.0]}, "conductivity_over_relaxation_time_by_axis_1e18_per_ohm_m_s": {"best conducting": {"300 K": [0.029, 0.29, 2.8, 26], "600 K": [0.025, 0.25, 2.5, 23], "900 K": [0.022, 0.22, 2.2, 20]}, "second": {"300 K": [0.0031, 0.031, 0.32, 3.6], "600 K": [0.0035, 0.035, 0.35, 3.7], "900 K": [0.0035, 0.035, 0.35, 3.5]}, "third": {"300 K": [0.00021, 0.0021, 0.02, 0.11], "600 K": [0.00013, 0.0013, 0.013, 0.095], "900 K": [0.00013, 0.0013, 0.013, 0.12]}}, "fermi_level_below_the_valence_band_top_eV": {"300 K": [-0.15, -0.09, -0.03, 0.06], "600 K": [-0.35, -0.23, -0.11, 0.04], "900 K": [-0.55, -0.38, -0.19, 0.01]}, "conductivity_mass_in_electron_masses": {"300 K": [2.7, 2.7, 2.7, 2.8], "600 K": [2.9, 2.9, 2.9, 3.1], "900 K": [3.3, 3.3, 3.3, 3.5]}, "seebeck_mass_in_electron_masses": {"300 K": [4.4, 4.4, 4.3, 3.3], "600 K": [3.3, 3.3, 3.2, 2.8], "900 K": [2.7, 2.7, 2.6, 2.3]}, "highest_power_factor_over_relaxation_time_1e10_W_per_m_K2_s": {"300 K": 12, "600 K": 19, "900 K": 22}, "doping_at_that_power_factor_per_cm3": {"300 K": 4e+20, "600 K": 6e+20, "900 K": 8e+20}, "seebeck_coefficient_at_that_power_factor_microvolt_per_K": {"300 K": 175, "600 K": 180, "900 K": 188}, "gap_of_these_bands_eV": 4.92}, "ground_state": {"method": "r²SCAN", "program": "dft", "energy_above_hull_meV_per_atom": 0, "magnetic_order": "none"}, "notes_on_the_results": {"notes": ["The bands have a gap of 4.92 eV, against a gap of 4.97 eV without spin–orbit coupling. r²SCAN puts empty f bands too low and filled ones too high, so these results would be unreliable if the narrow f bands of La lay near a band edge, which this calculation doesn't tell.", "Within 0.3 eV of their top, the valence bands have maxima at the zone-boundary point k = (0, 0, 0.5) (one valley). Here k is in the reciprocal axes of the conventional cell. Valleys with a barrier of under 15 meV between them count as one. Where two bands cross, the interpolation can make the crossing look like a valley.", "The sums count the calculated bands' states within 1.2 eV of the band edges, with BoltzTraP2's limit on the Fermi function's argument (fd._FD_XMAX) set to 60. For the second set, our script finds the mean squared velocity at each energy in bins of 0.005 meV, on up to eight randomly shifted k-meshes.", "BoltzTraP2 interpolated the bands from 1,490 k-points that symmetry leaves distinct, and misses further points near the edges by about 1 meV. The crystal's lattice planes lie up to 8.1 Å apart, so each k-point near a band edge was put on a line of 16 across the zone, at right angles to those planes. As a check, the sums were repeated with lines of half as many, and with a Fourier series that is smoother from one line to the next, each time with other random shifts. That changes the given tables of Seebeck coefficients and conductivities by 1% or less, with a coefficient's size taken as at least 86 μV/K and at most 500.", "The values without an axis are for grains of all orientations side by side. In so low a symmetry the axes are the conductivity's principal ones, which are found anew at each doping and temperature. It can conduct under 5% as well along the third as it does at best, so the coefficient there is of little use."]}, "run_times": {"this_property": ["r²SCAN+SOC single point with band energies, 2 runs (16 atoms, 48 k-points): 31 s (bands at 91 k-points) and 38 s (bands at 234 k-points) on 16 vCPUs (AMD EPYC).", "r²SCAN+SOC single point with band energies, 5 runs (16 atoms, 48 k-points): from 97 s (bands at 241 k-points) to 1.9 min (bands at 242 k-points) on 16 vCPUs (Intel Xeon), summing to 8.8 min.", "BoltzTraP2, band interpolation and Boltzmann transport, 3 runs (16 atoms, 23 bands): from 30 s (746 irreducible k-points) to 40 s (1,490 irreducible k-points) on 4 vCPUs (AMD EPYC), summing to 1.7 min.", "BoltzTraP2, band interpolation and search for valleys (16 atoms, 23 bands, 289 irreducible k-points): 2 s on 4 vCPUs (AMD EPYC).", "Together these used 2.8 vCPU-hours."]}}